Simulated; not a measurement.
{"formula": "AgMg3S4", "space_group": "Pm-3m", "property": "Bader charges", "method": {"name": "r²SCAN, with Bader's analysis of the density", "program": "our DFT code", "known_error": "In our tests on over 100 crystals, our DFT code's and VASP's mean charges of an element differed by 0.01 e in the median, and by about 0.3 e at most, in perchlorates, where our DFT code's match a calculation with all the electrons."}, "notes": ["Sites are numbered by element in the order of the structure's list, and are given only where an element's atoms differ by 0.05 e or more.", "A Bader charge is not an oxidation state: in a salt it's usually smaller, and in an alloy it also counts how the atoms share the space.", "Our own script averages the atoms' charges, and gives any maximum of the density on a bond between two like atoms of a non-metal or metalloid to those atoms.", "Electrons between the atoms, as in an electride, count as an atom's unless the density has a maximum there."], "values": {"mean_charges_e": {"Ag": 0.56, "Mg": 1.71, "S": -1.42}, "charges_of_unlike_sites_e": {"S1": -1.71, "S2": -1.33}, "mean_basin_volumes_Å3": {"Ag": 16.0, "Mg": 5.7, "S": 27.3}}, "structure": {"cell": {"a": 5.219}, "sites": [["Ag", "1a", 0, 0, 0], ["Mg", "3c", 0, 0.5, 0.5], ["S", "1b", 0.5, 0.5, 0.5], ["S", "3d", 0.5, 0, 0]], "relaxed_in": "r²SCAN", "starting_structure": "a calculated one, made by putting other elements into a structure from the Materials Project or the Crystallography Open Database and relaxing it with the learned potential PET-OMat"}, "ground_state": {"method": "r²SCAN", "program": "our DFT code", "energy_above_hull_meV_per_atom": 23, "magnetic_order": "none"}, "run_times": {"this_property": ["Our DFT code, r²SCAN single point with Bader charges (8 atoms, 686 k-points): 9 s on 4 vCPUs (AMD EPYC)."]}}